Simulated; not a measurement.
{"formula": "IrVSe4", "space_group": "Cm", "property": "plasma frequency and Fermi velocity", "method": {"name": "r²SCAN+rVV10", "program": "The DFT code and BoltzTraP2 26.3.1", "known_error": "In our tests on 28 metals, its plasma frequencies missed the measured ones by 13% in the median and were mostly too high, most of all in the magnets Fe and FeSn, at 1.7 and 2.6 times the measured."}, "notes": ["BoltzTraP2 interpolated the bands from 1334 irreducible k-points. The sums over the Fermi surface are at 300 K, without spin–orbit coupling. The plasma frequency is Drude's, unscreened. All electrons are taken to have one mean free path λ, which isn't calculated. Correlations that make electrons heavier are left out."], "caution": "Some of these results are doubtful; see the notes after them.", "values": {"plasma_frequency_eV": 0.31, "rms_fermi_velocity_1e5_m_per_s": 1.38, "resistivity_times_mean_free_path_1e-16_ohm_m2": 753, "lowest_plasma_frequency_eV": 0.23, "highest_plasma_frequency_eV": 0.36, "resistivity_times_mean_free_path_along_best_axis_1e-16_ohm_m2": 618, "resistivity_times_mean_free_path_along_worst_axis_1e-16_ohm_m2": null}, "structure": {"cell": {"a": 13.05, "b": 3.512, "c": 5.777, "beta": 110.95}, "sites": [["Ir", "2a", 0, 0, 0], ["V", "2a", 0.4915, 0, 0.596], ["Se", "2a", 0.1021, 0, 0.4609], ["Se", "2a", 0.3931, 0, 0.1149], ["Se", "2a", 0.634, 0, 0.9801], ["Se", "2a", 0.8579, 0, 0.5812]], "relaxed_in": "r²SCAN+rVV10", "starting_structure": "a calculated one from the Alexandria database"}, "ground_state": {"method": "r²SCAN+rVV10", "program": "dft", "energy_above_hull_meV_per_atom": 8, "magnetic_order": "none"}, "notes_on_the_results": {"notes": ["The plasma frequency is 0.36 eV normal to the bc plane, 0.34 along b and 0.23 along c, with a root mean square of 0.31. On their own k-mesh, these sums have 0.040 states per eV and atom at the Fermi level.", "The resistivity times λ is 618 × 10⁻¹⁶ Ω m² along b, 623 at 3° from the normal to the bc plane and 1300 at 3° from c, with a harmonic mean of 753. A product of over 999 isn't given as a value, since it is only rough, and the k-mesh's noise can make it far too low.", "In this method it has few carriers, whose number rests on a slight overlap of the bands, so these figures are only rough.", "The remaining notes are on the crystal's structure and ground state.", "The ground state's bands, in r²SCAN+rVV10, touch or overlap only slightly, and that functional can close a real gap.", "Spin–orbit coupling takes the ground state's density of states at the Fermi level from 0.06 to 0.09 per eV per atom."]}, "run_times": {"this_property": ["r²SCAN+rVV10 single point with band energies, 5 runs (6 atoms, 384 k-points): from 8 s (bands at 176 k-points) to 29 s (bands at 1,334 k-points) on 16 vCPUs (AMD EPYC), summing to 89 s.", "BoltzTraP2, band interpolation and Boltzmann transport, 3 runs (6 atoms, 3 bands): from 2 s (176 irreducible k-points) to 7 s (1,334 irreducible k-points) on 4 vCPUs (AMD EPYC), summing to 11 s.", "Together these used 24 vCPU-minutes."]}}